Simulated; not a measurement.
{"material": "amorphous SiO₂/largely crystalline HfO₂ with an oxide layer of 75% V and 25% Ca", "family": "dipole layers between amorphous silica and largely crystalline hafnia", "design": {"dopant": "Ca", "codopant": "V", "share": 75}, "added_cations_1e14_per_cm2": {"Ca": 1.81, "V": 5.44}, "method": "Learned potentials made this structure. NEP89 quenched the two films, and PET-MAD relaxed them, and then, with every mass set to 25 u, melted the middle of the stack at 5000 K, held it at 3200 K for 4.5 ps, cooled it to 1400 K in 9 ps and then to 100 K, and relaxed it. r²SCAN at 500 eV (PAW, Γ point, dipole correction) then relaxed it for up to 12 steps, towards 0.12 eV/Å. Atoms tagged 0 stayed where the potentials put them, and those tagged 2 moved as one body. The undoped stacks' and crystalline oxides' values were calculated beforehand in the DFT code, with the same PAW files. A threshold shift is the vacuum step of a blank, which is the same stack with a layer of HfO₂, less this stack's.", "check_against_measurements": "This method missed its check: for six elements, differences between mean shifts were 0.32 V off, where 0.25 was allowed and predicting no change gives 0.44. That supports a large change's direction, and not its size. The other quantities are unchecked. No measured shift was compared for Ca. No measured shift was compared for V.", "limits": "There is no silicon channel, gate metal or fixed charge, and the layer was put at the interface by hand. The potentials have no explicit long-range electrostatics. PET-MAD's energies favour large dipoles more than r²SCAN's do, so it probably exaggerates differences between layers. The slab's free faces can set its gap. The melt's height is fixed by an assumed volume for each oxide, which the added thickness mostly repeats.", "note": "This is one small glass. Its step scatters from glass to glass by 0.6 to 1.2 V, depending on the layer, so only the mean of many is a prediction. A state's shares are as the DFT code divides it among the atoms, and another division would give other shares.", "zero_of_the_shifts": "The blank only adds HfO₂ to HfO₂, which should shift nothing, yet its vacuum step lies 0.26 ± 0.05 V from that of the stack with no layer, for an unknown cause. So the zero of these shifts is unsure by about that much, and those from the blank were mostly more negative than the measured ones.", "threshold_shift_of_all_cells_V": {"mean": -0.392, "standard_error": 0.072, "cells": 125, "mean_from_the_stack_with_no_layer": -0.116}, "r2SCAN": {"vacuum_step_hafnia_less_silica_eV": -0.829, "slab_gap_eV": 1.712, "highest_filled_state_shares": {"O": 0.95, "Si": 0.0, "Hf": 0.05, "V": 0.0, "Ca": 0.0}, "lowest_empty_state_shares": {"O": 0.24, "Si": 0.01, "Hf": 0.01, "V": 0.75, "Ca": 0.0}, "threshold_shift_V": -0.72, "largest_force_left_eV_per_angstrom": 0.074, "dopants": {"Ca": {"effective_coordination_number": 4.54, "oxygen_bond_angstrom": 2.303, "share_of_its_oxygens_on_Si": 0.5, "share_of_its_oxygens_on_Hf": 0.3}, "V": {"effective_coordination_number": 4.04, "oxygen_bond_angstrom": 1.736, "share_of_its_oxygens_on_Si": 0.36, "share_of_its_oxygens_on_Hf": 0.27}}, "Si_O_Si_bridges": 41, "oxygens_on_one_Si": 14, "O_O_bonds": 0}, "structure_from_the_learned_potentials": {"cell_angstrom": [10.5, 10.5, 30.0], "elements": "O O Si O O O O O O O Si O O O Si Si O O Si Si O O Si Si O O Si O Si Si O Si Si Si Si Si O Si Si O Si O Si O O O O O Si O O O O O O Si O O O O O O O Si O O Si O O O O O Hf O O Hf O O O O O Hf Hf Hf O Hf O O O O Hf O O O Hf O O Hf Hf O O O O O O O Hf O O O Hf Hf Hf O O O O O O O O Hf O O O Hf Hf Hf O Hf O Hf O O Hf O O O O Hf Hf Hf O O O O V V O O O V O O O O O V O V O O V Ca Ca O O O O", "tags": "0101110100101101000010010111110001110000000001010000111101111101111110002112122122111122222122111122112112122111211221212211211212222112112212211111111111111111111111111", "positions_angstrom": [[8.918, 8.432, 8.512], [1.234, 8.561, 12.659], [9.775, 1.052, 7.278], [7.15, 9.235, 10.041], [9.448, 8.574, 11.175], [5.419, 0.178, 11.185], [4.837, 8.443, 8.11], [8.807, 5.383, 14.417], [6.283, 1.078, 8.725], [0.777, 1.049, 6.69], [1.908, 9.205, 17.671], [5.702, 6.305, 5.681], [0.88, 10.236, 10.592], [4.707, 6.528, 10.031], [7.134, 6.383, 6.553], [0.175, 9.431, 11.803], [3.78, 4.45, 5.426], [2.109, 9.531, 5.566], [1.842, 8.138, 6.407], [5.511, 2.351, 8.08], [6.825, 2.367, 19.037], [2.535, 3.349, 7.38], [4.111, 5.93, 6.077], [8.052, 4.947, 10.38], [6.579, 3.515, 7.857], [8.857, 8.089, 14.665], [0.457, 1.235, 10.122], [2.41, 6.728, 11.151], [8.384, 6.657, 15.361], [8.396, 8.165, 10.001], [4.159, 5.885, 7.701], [8.142, 3.76, 7.579], [2.794, 3.078, 8.949], [5.652, 4.134, 12.06], [3.474, 5.62, 10.656], [8.286, 4.394, 13.233], [8.94, 2.442, 6.978], [2.239, 0.499, 6.264], [9.228, 8.556, 6.921], [8.087, 7.658, 6.152], [5.133, 6.892, 8.544], [8.111, 5.044, 6.554], [3.501, 2.99, 6.115], [4.367, 2.756, 9.149], [4.866, 2.257, 6.605], [10.166, 1.948, 11.341], [2.849, 6.98, 5.758], [6.568, 4.288, 10.7], [3.508, 9.333, 8.439], [3.264, 0.193, 7.545], [6.653, 6.576, 8.096], [2.259, 8.384, 7.976], [8.04, 6.585, 10.23], [8.606, 2.767, 13.4], [3.074, 0.736, 12.098], [3.962, 10.047, 11.404], [0.204, 7.961, 6.464], [2.691, 4.512, 9.768], [7.788, 1.139, 11.02], [4.267, 4.92, 11.889], [3.826, 8.728, 12.307], [4.857, 0.997, 17.295], [8.663, 4.085, 9.09], [6.667, 0.287, 10.165], [3.4, 9.725, 9.952], [8.899, 4.74, 11.765], [2.592, 7.627, 12.502], [1.758, 2.046, 9.6], [6.669, 4.608, 13.236], [9.102, 10.183, 6.669], [2.8, 1.732, 5.333], [9.939, 0.973, 8.898], [10.31, 7.978, 24.24], [4.99, 10.288, 20.918], [7.454, 9.046, 16.56], [6.81, 2.73, 24.243], [1.621, 5.079, 20.91], [1.563, 4.023, 24.614], [3.31, 1.255, 22.853], [6.833, 5.084, 18.996], [10.308, 9.229, 22.657], [3.31, 2.729, 24.241], [5.186, 1.14, 19.38], [10.44, 9.155, 20.517], [3.163, 9.522, 18.707], [8.434, 6.285, 18.922], [8.56, 1.584, 24.667], [3.31, 6.506, 22.855], [6.811, 6.505, 22.855], [8.558, 9.273, 24.615], [8.56, 5.392, 23.142], [8.541, 10.317, 21.072], [10.311, 6.507, 22.851], [1.559, 1.582, 24.665], [1.254, 1.417, 18.932], [5.086, 5.082, 21.022], [3.619, 4.222, 16.012], [10.211, 3.835, 20.534], [3.31, 7.979, 24.242], [5.06, 1.583, 24.666], [1.622, 10.339, 20.91], [3.732, 0.832, 14.741], [10.309, 1.256, 22.854], [9.452, 0.046, 15.676], [5.229, 7.799, 20.711], [5.06, 6.833, 24.667], [5.116, 6.26, 19.341], [6.809, 9.228, 22.658], [10.309, 3.98, 22.66], [8.722, 7.887, 20.158], [6.901, 8.958, 20.476], [8.493, 1.227, 19.516], [6.811, 7.978, 24.242], [1.439, 7.785, 20.937], [3.296, 7.055, 19.382], [5.056, 4.023, 24.615], [8.556, 4.025, 24.617], [1.728, 2.858, 17.524], [6.81, 1.256, 22.855], [5.124, 2.55, 20.889], [8.562, 6.832, 24.667], [5.06, 0.142, 23.142], [2.515, 2.932, 13.45], [0.8, 8.297, 18.558], [3.31, 3.979, 22.657], [3.274, 3.441, 20.628], [6.811, 3.761, 20.582], [1.559, 0.143, 23.139], [6.673, 7.647, 18.605], [5.06, 5.393, 23.142], [5.059, 9.273, 24.615], [8.558, 0.144, 23.142], [6.81, 3.978, 22.659], [6.491, 0.421, 15.28], [3.29, 8.792, 20.583], [1.558, 9.273, 24.613], [9.983, 2.555, 18.925], [8.484, 5.159, 20.968], [3.31, 9.227, 22.658], [10.31, 2.729, 24.243], [1.424, 6.434, 19.356], [1.559, 5.393, 23.142], [1.559, 6.832, 24.667], [3.272, 1.761, 19.387], [6.883, 10.364, 19.097], [6.718, 6.842, 15.401], [8.828, 1.277, 12.456], [2.776, 4.173, 17.397], [8.76, 6.469, 16.918], [1.37, 2.629, 20.678], [1.423, 0.202, 17.252], [6.117, 7.769, 16.768], [5.147, 2.647, 12.574], [2.138, 8.52, 16.244], [4.958, 6.577, 17.253], [3.787, 4.429, 18.89], [2.812, 6.752, 13.752], [3.686, 1.909, 13.26], [8.525, 2.591, 20.988], [4.972, 0.19, 15.865], [7.937, 0.136, 13.428], [10.142, 0.079, 19.139], [8.189, 9.741, 15.113], [1.198, 10.141, 14.954], [3.2, 6.63, 15.766], [10.2, 5.353, 19.102], [1.885, 5.663, 17.444], [10.241, 0.039, 12.921], [4.91, 8.912, 16.139]]}, "structure_after_r2SCAN": {"cell_angstrom": [10.5, 10.5, 30.0], "elements": "O O Si O O O O O O O Si O O O Si Si O O Si Si O O Si Si O O Si O Si Si O Si Si Si Si Si O Si Si O Si O Si O O O O O Si O O O O O O Si O O O O O O O Si O O Si O O O O O Hf O O Hf O O O O O Hf Hf Hf O Hf O O O O Hf O O O Hf O O Hf Hf O O O O O O O Hf O O O Hf Hf Hf O O O O O O O O Hf O O O Hf Hf Hf O Hf O Hf O O Hf O O O O Hf Hf Hf O O O O V V O O O V O O O O O V O V O O V Ca Ca O O O O", "tags": "0101110100101101000010010111110001110000000001010000111101111101111110002112122122111122222122111122112112122111211221212211211212222112112212211111111111111111111111111", "positions_angstrom": [[8.918, 8.432, 8.512], [1.238, 8.544, 12.629], [9.775, 1.052, 7.278], [7.153, 9.239, 10.041], [9.447, 8.573, 11.168], [5.421, 0.186, 11.174], [4.837, 8.443, 8.11], [8.84, 5.358, 14.396], [6.283, 1.078, 8.725], [0.777, 1.049, 6.69], [1.875, 9.145, 17.601], [5.702, 6.305, 5.681], [0.879, 10.225, 10.576], [4.74, 6.513, 10.031], [7.134, 6.383, 6.553], [0.175, 9.424, 11.792], [3.78, 4.45, 5.426], [2.109, 9.531, 5.566], [1.842, 8.138, 6.407], [5.511, 2.351, 8.08], [6.699, 2.279, 18.956], [2.535, 3.349, 7.38], [4.111, 5.93, 6.077], [8.057, 4.948, 10.374], [6.579, 3.515, 7.857], [8.855, 8.056, 14.608], [0.461, 1.226, 10.119], [2.44, 6.77, 11.08], [8.402, 6.631, 15.33], [8.393, 8.164, 9.999], [4.159, 5.885, 7.701], [8.142, 3.76, 7.579], [2.794, 3.078, 8.949], [5.664, 4.139, 12.048], [3.488, 5.622, 10.644], [8.3, 4.376, 13.22], [8.94, 2.442, 6.978], [2.239, 0.499, 6.264], [9.228, 8.556, 6.921], [8.087, 7.658, 6.152], [5.133, 6.892, 8.544], [8.111, 5.044, 6.554], [3.501, 2.99, 6.115], [4.367, 2.756, 9.149], [4.866, 2.257, 6.605], [10.167, 1.928, 11.342], [2.849, 6.98, 5.758], [6.572, 4.293, 10.687], [3.508, 9.333, 8.439], [3.264, 0.193, 7.545], [6.653, 6.576, 8.096], [2.259, 8.384, 7.976], [8.041, 6.586, 10.23], [8.613, 2.753, 13.405], [3.063, 0.795, 12.026], [3.955, 10.081, 11.388], [0.204, 7.961, 6.464], [2.696, 4.514, 9.762], [7.788, 1.158, 10.997], [4.275, 4.917, 11.876], [3.818, 8.778, 12.31], [4.791, 0.97, 17.206], [8.663, 4.085, 9.09], [6.673, 0.291, 10.162], [3.394, 9.721, 9.947], [8.904, 4.723, 11.751], [2.609, 7.643, 12.452], [1.756, 2.045, 9.593], [6.685, 4.607, 13.223], [9.102, 10.183, 6.669], [2.8, 1.732, 5.333], [9.939, 0.973, 8.898], [10.202, 7.869, 24.15], [4.875, 10.185, 20.837], [7.447, 9.009, 16.489], [6.702, 2.621, 24.152], [1.542, 4.98, 20.815], [1.455, 3.914, 24.524], [3.202, 1.146, 22.763], [6.729, 5.011, 18.903], [10.2, 9.12, 22.566], [3.202, 2.619, 24.15], [5.051, 1.044, 19.298], [10.352, 9.087, 20.424], [3.136, 9.451, 18.629], [8.352, 6.19, 18.86], [8.452, 1.475, 24.577], [3.202, 6.396, 22.765], [6.703, 6.396, 22.764], [8.45, 9.164, 24.524], [8.452, 5.283, 23.052], [8.44, 10.228, 20.97], [10.203, 6.398, 22.761], [1.451, 1.473, 24.575], [1.129, 1.379, 18.812], [4.961, 4.985, 20.914], [3.518, 4.163, 15.914], [10.096, 3.74, 20.447], [3.202, 7.87, 24.152], [4.951, 1.473, 24.576], [1.536, 10.236, 20.818], [3.748, 0.808, 14.638], [10.201, 1.147, 22.764], [9.456, 0.011, 15.647], [5.157, 7.695, 20.598], [4.952, 6.723, 24.576], [5.006, 6.168, 19.235], [6.701, 9.119, 22.568], [10.201, 3.87, 22.57], [8.631, 7.807, 20.054], [6.809, 8.878, 20.397], [8.376, 1.147, 19.42], [6.703, 7.868, 24.151], [1.32, 7.688, 20.855], [3.195, 6.975, 19.302], [4.948, 3.914, 24.525], [8.448, 3.916, 24.526], [1.585, 2.808, 17.392], [6.702, 1.146, 22.765], [5.001, 2.45, 20.801], [8.454, 6.723, 24.577], [4.952, 0.033, 23.052], [2.538, 2.964, 13.419], [0.762, 8.25, 18.477], [3.202, 3.87, 22.566], [3.161, 3.361, 20.536], [6.689, 3.664, 20.486], [1.45, 0.034, 23.049], [6.6, 7.569, 18.48], [4.952, 5.284, 23.052], [4.951, 9.164, 24.525], [8.45, 0.035, 23.051], [6.701, 3.868, 22.568], [6.511, 0.43, 15.255], [3.197, 8.695, 20.509], [1.45, 9.164, 24.522], [9.843, 2.501, 18.818], [8.369, 5.064, 20.867], [3.202, 9.118, 22.567], [10.202, 2.62, 24.152], [1.325, 6.358, 19.283], [1.451, 5.284, 23.052], [1.45, 6.723, 24.577], [3.152, 1.708, 19.267], [6.762, 10.27, 19.015], [6.734, 6.77, 15.386], [8.82, 1.269, 12.444], [2.672, 4.097, 17.298], [8.788, 6.442, 16.88], [1.249, 2.536, 20.579], [1.386, 0.14, 17.18], [6.072, 7.708, 16.712], [5.173, 2.642, 12.537], [2.104, 8.482, 16.164], [4.848, 6.561, 17.135], [3.692, 4.348, 18.78], [2.867, 6.706, 13.648], [3.695, 1.93, 13.21], [8.412, 2.497, 20.898], [4.977, 0.169, 15.778], [7.932, 0.112, 13.38], [10.047, 0.023, 19.047], [8.195, 9.703, 15.078], [1.179, 10.144, 14.916], [3.078, 6.548, 15.681], [10.112, 5.273, 19.035], [1.798, 5.591, 17.367], [10.246, 0.023, 12.915], [4.934, 8.906, 16.034]]}, "run_times": ["melt and quench of 2 cells with the learned potential PET-MAD, 64 runs (169 atoms): 3,159 to 12,857 s each on 4 vCPUs (AMD EPYC, Intel Xeon).", "r²SCAN relaxation, 128 runs (169 atoms): 112 to 1,063 s each on 16 vCPUs (AMD EPYC, Intel Xeon).", "HSE06 single point, 4 runs (169 atoms): 953 to 1,256 s each on 16 vCPUs (AMD EPYC, Intel Xeon)."]}